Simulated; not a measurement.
{"formula": "RbIn3Cr2O8(OH)6", "space_group": "R-3m", "property": "relaxed structure and formation energy", "method": {"name": "r²SCAN", "program": "dft", "known_error": "On oxides and halides in our tests, it missed measured formation enthalpies by 0.07 eV per atom and volumes by 1% on average. Its competing phases and elements may have used any of our builds. Put on one zero, their energies agreed within 0.13 meV per atom in nine of ten, but about one magnetic run in fifty ended in another state."}, "notes": ["A learned potential took the relaxation's first steps, and DFT finished it. No distortion of lower symmetry was looked for, except any that an order of spins or orbitals brings, so the crystal may be unstable against one.", "The hull is built from a list of measured and predicted phases of these elements, in the same method. Most of those were relaxed by a learned potential and then loosely by DFT, which in a few left the potential's cell as it was.", "In our tests the cohesive energies of 22 transition metals missed by 0.4 eV per atom on average, and a compound carries its elements' errors in proportion.", "The formation energy leaves out zero-point energy, which matters with so much hydrogen.", "A label such as O1 counts that element's sites, in the structure's order.", "Our list of phases has no other structure of this formula, so none was compared.", "In a chromate or an alkali metal's vanadate, the gap in r²SCAN can be too wide, as four were by 15 to 23% in our tests."], "values": {"formation_energy_eV_per_atom": -1.634, "energy_above_hull_meV_per_atom": 1, "cohesive_energy_eV_per_atom": 4.28, "band_gap_eV": 2.97, "gap_is_direct": true, "least_direct_gap_eV": 2.97, "density_g_per_cm3": 3.96, "volume_Å3_per_atom": 12.31, "magnetic_order": "none", "dimensions_of_bonding": 3, "is_polar": false, "nearest_neighbours_Å": {"O–H": 0.97, "Cr–O": 1.62, "In–O": 2.13, "Rb–O": 2.99}, "neighbours": {"Rb": "12 O (6 at 2.99 and 6 at 3.12 Å) [RbO₁₂ icosahedron]", "In": "6 O (4 at 2.13 and 2 at 2.20 Å) [InO₆ octahedron]", "Cr": "4 O (1 at 1.62 and 3 at 1.65 Å) [CrO₄ tetrahedron]", "O1": "1 Cr at 1.62 Å", "O2": "1 Cr at 1.65 Å, 1 In at 2.20 Å (Cr–O–In 130°) and 1 Rb at 3.12 Å", "O3": "1 H at 0.97 Å, 2 In at 2.13 Å (In–O–In 134°) and 1 Rb at 2.99 Å", "H": "1 O at 0.97 Å, facing 1 O at 2.05 Å (O–H···O 178°)"}, "shortest_distances_of_other_pairs_Å": {"In–Cr": 3.49, "Rb–In": 3.76, "In–In": 3.92}, "lowest_mixture_of_other_formulas": [{"formula": "In(OH)3", "space_group": "R-3", "share_of_atoms": 0.538, "formation_energy_eV_per_atom": -1.374, "structure_is_from": "the Materials Project"}, {"formula": "RbInCr2O8", "space_group": "C2/m", "share_of_atoms": 0.462, "formation_energy_eV_per_atom": -1.938, "structure_is_from": "Alexandria"}], "energy_above_that_mixture_meV_per_atom": 1}, "structure": {"cell": {"a": 7.836, "c": 18.055}, "sites": [["Rb", "3a", 0, 0, 0], ["In", "9d", 0.5, 0, 0.5], ["Cr", "6c", 0, 0, 0.3142], ["O", "6c", 0, 0, 0.4041], ["O", "18h", 0.1137, 0.8863, 0.7181], ["O", "18h", 0.128, 0.872, 0.1349], ["H", "18h", 0.1385, 0.8615, 0.5512]], "relaxed_in": "r²SCAN", "before_relaxation": {"source": "a calculated one from the Materials Cloud three-dimensional crystals database, as copied in the data set Massive Atomic Diversity", "space_group": "R-3m", "cell": {"a": 7.786, "c": 17.886}, "sites": [["Rb", "3a", 0, 0, 0], ["In", "9d", 0.5, 0, 0.5], ["Cr", "6c", 0, 0, 0.3162], ["O", "6c", 0, 0, 0.4077], ["O", "18h", 0.1143, 0.8857, 0.7165], ["O", "18h", 0.1292, 0.8708, 0.1335], ["H", "18h", 0.1348, 0.8652, 0.5513]]}}, "notes_on_the_results": {"notes": ["Through its 6 O, In shares corners with 4 In (In–O–In 134°) and 2 Cr. Through its 4 O, Cr shares corners with 3 In. That count leaves out Rb.", "The formation energy is relative to bcc Rb, tetragonal In, antiferromagnetic bcc Cr, O₂ molecules and H₂ molecules.", "No moments survive from a start with parallel spins.", "The band gap is direct, at Γ. The conduction bands are as low at a point near k = (0.07, 0.19, 0.11), to within 0.01 eV. Here k is in the reciprocal axes of the conventional cell."]}, "run_times": {"relaxation_and_ground_state": ["The learned potential PET-OMat, first guess at the structure, which DFT may not use (26 atoms): 11 s on 4 vCPUs (AMD EPYC).", "r²SCAN single point, 2 runs (26 atoms): 9 s (3×3×3 k-mesh, spin-polarised) and 18 s (5×5×5 k-mesh) on 4 vCPUs (AMD EPYC).", "r²SCAN relaxation (26 atoms, 3×3×3 k-mesh, 7 steps): 17 s on 4 vCPUs (AMD EPYC).", "r²SCAN single point with band energies (26 atoms, 3×3×3 k-mesh, bands at 49 k-points): 8 s on 16 vCPUs (AMD EPYC).", "r²SCAN single point with band energies (26 atoms, 3×3×3 k-mesh, bands at 15 k-points): 10 s on 4 vCPUs (AMD EPYC).", "Together these used 6.5 vCPU-minutes."]}}